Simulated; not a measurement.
{"material": "amorphous Al₄₁Hf₃₅Ba₂₄ oxide", "family": "amorphous high-κ oxides", "design": {"base": "Al", "second": "Hf", "second_percent": 35, "third": "Ba", "third_percent": 24, "fourth": null, "fourth_percent": 0, "nitrogen": 0}, "nominal_atomic_percent": {"Al": 16.05, "Ba": 9.39, "Hf": 13.7, "O": 60.86}, "method": "One cell of this glass, which learned potentials quenched from the melt and DFT then relaxed. One cell's values scatter about the glass's. Springs kept the hot anions from pairing. So fast a quench leaves more disorder than a real glass has, and the composition may really crystallise or unmix. VASP then calculated the cells in r²SCAN+rVV10 at one k-point, without spin. A cell counts as relaxed if no force is over 0.15 eV/Å. A learned potential proposes how the ions follow a strain or a field, and directions in which it slides are pinned. That can leave one cell's modulus a fifth too high. The moduli are Voigt's averages, an upper bound. Neighbours are counted within 1.32 times the cation's usual distance to its three nearest anions, and their means are over the cations. The mean bond length averages each kind of bond's median. The formation energy is from the elements' crystals and molecules, whose runs had their own cutoff and k-meshes, with no correction. The electrons' responses are plain r²SCAN's. The spectrum is of independent electrons on a finer mesh, with the empty bands raised by HSE06's shift. Tauc's line is fitted where α is 30,000 to 200,000 per cm, and no gap is given where it ends well below the cells' lowest transitions. The index is at 633 nm, from ε∞ in a finite field, with that spectrum's dispersion.", "check_against_measurements": {"summary": "Against measurements on dense films and bulk glasses of oxides and oxynitrides, this method's mean error, and its root-mean-square error in a change, were: density 1% low and 5% (45 cases); Young's modulus 18% low and 21% (29 cases); index 1% high and 3% (34 cases); dielectric constant κ 3% low and 37% (76 cases); Tauc gap 13% low and 23% (31 cases, and 1 with no value). Over amorphous materials of all sorts, they were 1% high and 2% for 50 bond lengths, and 1% high and 13% for 53 coordination numbers. No formation energy or thermal conductivity was compared.", "properties": {"density": {"bar": "met", "least_change_taken_as_resolved": "12%"}, "Young's modulus": {"bar": "missed, with an error in a change of 21% (23% among films), against a bar of 11% and 64% for predicting no change", "least_change_taken_as_resolved": "26%"}, "refractive index": {"bar": "missed, with an error in a change of 4.1% among films, against a bar of 3.5% and 19% for predicting no change", "least_change_taken_as_resolved": "7%"}, "dielectric constant κ": {"bar": "missed, with an error in a change of 37% (45% among films), against a bar of 15% and 90% for predicting no change", "least_change_taken_as_resolved": "57%"}, "Tauc gap": {"bar": "missed, with an error in a change of 23%, against a bar of 9% and 39% for predicting no change", "least_change_taken_as_resolved": "26%"}, "mean bond length": {"bar": "missed, with an error in a change of 2.7% among films, against a bar of 2% and 22% for predicting no change", "least_change_taken_as_resolved": "4%"}, "mean coordination number": {"bar": "missed, with an error in a change of 13% (15% among films), against a bar of 10% and 69% for predicting no change", "least_change_taken_as_resolved": "17%"}}}, "atoms_in_the_cell": {"Al": 16, "Ba": 9, "Hf": 13, "O": 59}, "density_g_per_cm3": 5.913, "youngs_modulus_gpa": 97.829, "mean_coordination": 5.579, "mean_bond_length_angstrom": 2.204, "formation_energy_ev_per_atom": -3.426, "static_dielectric_constant": 12.688, "refractive_index": 1.832, "tauc_gap_ev": 5.678, "bulk_modulus_gpa": 81.676, "shear_modulus_gpa": 37.616, "electronic_dielectric_constant": 3.279, "hse06_gap_between_levels_at_gamma_ev": 5.037, "failures": [], "structure_from_the_learned_potential": {"cubic_cell_side_angstrom": 11.181, "positions_angstrom": {"Al": [[1.867, 6.274, 4.624], [9.425, 3.676, 1.33], [0.784, 9.659, 9.247], [6.67, 7.484, 2.817], [4.12, 5.961, 2.121], [5.299, 11.05, 6.931], [10.01, 3.344, 8.038], [1.41, 4.65, 7.405], [4.5, 7.511, 4.789], [7.943, 6.332, 0.262], [0.207, 1.459, 1.361], [7.176, 4.653, 2.972], [9.486, 10.395, 2.327], [3.529, 5.178, 10.471], [7.36, 9.724, 8.347], [3.127, 2.025, 6.351]], "Ba": [[3.217, 2.064, 2.822], [1.117, 10.384, 4.908], [2.867, 1.488, 9.739], [10.256, 7.152, 3.002], [1.805, 9.388, 1.159], [10.403, 7.509, 7.042], [3.246, 8.212, 7.744], [5.515, 8.628, 10.98], [10.705, 2.754, 4.584]], "Hf": [[7.805, 4.904, 8.623], [9.897, 0.011, 7.842], [6.736, 2.733, 6.257], [4.823, 10.151, 3.752], [1.283, 4.799, 1.651], [8.545, 1.215, 10.523], [9.479, 9.001, 10.794], [6.931, 6.071, 5.569], [7.085, 1.667, 2.784], [6.346, 3.614, 0.15], [4.202, 4.733, 7.095], [8.233, 10.755, 5.076], [0.13, 6.064, 10.341]], "O": [[9.488, 9.516, 4.067], [6.135, 10.541, 5.399], [7.636, 3.121, 9.838], [9.901, 2.148, 0.539], [3.842, 9.02, 5.282], [3.39, 6.717, 3.655], [10.797, 0.376, 2.606], [5.809, 5.935, 2.55], [9.841, 0.567, 5.942], [9.784, 4.77, 9.103], [0.669, 2.938, 2.192], [1.976, 1.787, 5.101], [9.437, 6.886, 10.806], [10.546, 10.532, 9.844], [8.106, 0.053, 8.946], [3.847, 5.713, 8.79], [2.432, 9.789, 9.714], [4.52, 3.667, 10.63], [7.007, 1.676, 0.616], [7.982, 6.22, 3.719], [0.395, 9.987, 7.547], [7.935, 11.034, 2.984], [0.928, 7.647, 5.115], [8.648, 3.27, 2.873], [8.099, 6.347, 7.12], [8.683, 10.72, 0.514], [6.817, 5.668, 10.237], [5.365, 0.801, 3.13], [6.052, 3.393, 2.199], [4.902, 6.396, 6.098], [0.858, 5.31, 3.582], [3.028, 10.542, 3.113], [10.359, 9.083, 1.429], [7.777, 8.665, 9.665], [6.286, 1.232, 7.369], [8.51, 9.707, 6.973], [4.048, 6.5, 0.417], [7.616, 1.627, 4.808], [6.251, 7.777, 4.559], [1.605, 0.862, 0.548], [10.129, 1.781, 8.799], [7.942, 4.792, 1.145], [2.655, 3.316, 7.661], [0.024, 3.791, 6.885], [3.638, 0.48, 7.049], [10.562, 4.827, 0.779], [6.768, 4.275, 4.738], [5.375, 8.772, 2.418], [0.967, 5.996, 8.429], [1.823, 4.691, 10.712], [0.068, 8.128, 9.749], [6.193, 4.525, 7.383], [3.209, 4.504, 2.046], [8.456, 3.405, 7.186], [2.42, 5.414, 6.107], [5.623, 9.724, 8.102], [4.589, 2.996, 5.959], [7.557, 7.692, 1.289], [1.011, 6.757, 0.931]]}}, "structure_relaxed_by_dft": {"cubic_cell_side_angstrom": 11.147, "positions_angstrom": {"Al": [[1.862, 6.255, 4.6], [9.403, 3.66, 1.327], [0.799, 9.654, 9.233], [6.665, 7.47, 2.814], [4.108, 5.944, 2.112], [5.276, 11.015, 6.931], [9.982, 3.342, 8.012], [1.414, 4.647, 7.382], [4.497, 7.496, 4.762], [7.928, 6.32, 0.266], [0.192, 1.442, 1.365], [7.148, 4.634, 2.961], [9.432, 10.357, 2.315], [3.517, 5.153, 10.427], [7.344, 9.672, 8.323], [3.109, 2.015, 6.338]], "Ba": [[3.193, 2.056, 2.819], [1.097, 10.357, 4.877], [2.854, 1.498, 9.722], [10.223, 7.131, 2.986], [1.827, 9.323, 1.155], [10.38, 7.488, 7.01], [3.208, 8.187, 7.711], [5.489, 8.573, 10.919], [10.657, 2.742, 4.572]], "Hf": [[7.78, 4.904, 8.596], [9.871, 0.001, 7.813], [6.718, 2.724, 6.234], [4.811, 10.127, 3.744], [1.273, 4.779, 1.647], [8.525, 1.22, 10.473], [9.466, 8.978, 10.768], [6.91, 6.051, 5.557], [7.065, 1.654, 2.768], [6.328, 3.61, 0.153], [4.192, 4.713, 7.058], [8.204, 10.715, 5.063], [0.137, 6.051, 10.304]], "O": [[9.447, 9.466, 4.052], [6.111, 10.512, 5.4], [7.624, 3.114, 9.802], [9.878, 2.14, 0.526], [3.832, 8.999, 5.27], [3.377, 6.698, 3.638], [10.715, 0.398, 2.625], [5.798, 5.925, 2.536], [9.819, 0.557, 5.914], [9.761, 4.774, 9.069], [0.643, 2.926, 2.19], [1.95, 1.782, 5.093], [9.425, 6.871, 10.788], [10.524, 10.525, 9.818], [8.087, 0.029, 8.921], [3.83, 5.692, 8.752], [2.454, 9.772, 9.702], [4.504, 3.645, 10.58], [6.982, 1.668, 0.606], [7.959, 6.192, 3.71], [0.414, 9.952, 7.526], [7.867, 10.966, 2.972], [0.925, 7.633, 5.086], [8.606, 3.25, 2.858], [8.081, 6.35, 7.108], [8.664, 10.691, 0.524], [6.79, 5.662, 10.216], [5.336, 0.82, 3.144], [6.018, 3.382, 2.189], [4.886, 6.368, 6.058], [0.843, 5.285, 3.579], [3.015, 10.513, 3.098], [10.352, 9.068, 1.432], [7.766, 8.621, 9.642], [6.267, 1.232, 7.367], [8.492, 9.669, 6.949], [4.03, 6.47, 0.408], [7.598, 1.609, 4.793], [6.252, 7.771, 4.553], [1.602, 0.842, 0.574], [10.09, 1.779, 8.769], [7.919, 4.777, 1.142], [2.644, 3.305, 7.636], [0.026, 3.795, 6.86], [3.617, 0.476, 7.039], [10.53, 4.81, 0.763], [6.742, 4.252, 4.716], [5.343, 8.734, 2.409], [0.976, 6.004, 8.395], [1.813, 4.667, 10.673], [0.085, 8.123, 9.739], [6.185, 4.527, 7.344], [3.202, 4.485, 2.037], [8.436, 3.404, 7.158], [2.416, 5.404, 6.079], [5.606, 9.682, 8.09], [4.575, 2.975, 5.931], [7.56, 7.683, 1.296], [1.012, 6.735, 0.942]]}}, "run_times": ["melt and quench on the learned potential PET-MAD-S 1.6 (with VASP's single points, to correct its pressure), 6 runs (97 to 102 atoms): 4,627 to 5,818 s each on 4 vCPUs (AMD EPYC).", "r²SCAN+rVV10 relaxation in VASP, 6 runs (97 to 102 atoms): 192 to 704 s each on 16 vCPUs (AMD EPYC, Intel Xeon).", "r²SCAN response to a field in VASP, 4 runs (97 to 102 atoms): 839 to 1,440 s each on 16 vCPUs (AMD EPYC, Intel Xeon).", "r²SCAN+rVV10 force constants in VASP, 4 runs (97 to 102 atoms): 273 to 765 s each on 16 vCPUs (AMD EPYC).", "r²SCAN+rVV10 elastic constants in VASP, 6 runs (97 to 102 atoms): 668 to 1,399 s each on 16 vCPUs (AMD EPYC, Intel Xeon).", "HSE06 levels in VASP, 4 runs (97 to 102 atoms): 159 to 359 s each on 16 vCPUs (AMD EPYC).", "r²SCAN optical spectrum in VASP, 4 runs (97 to 102 atoms): 380 to 1,371 s each on 16 vCPUs (AMD EPYC, Intel Xeon)."]}